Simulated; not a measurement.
{"step": "CH2* → CH* + H*", "face": "Ru(0001)", "about": "Part of a network of reactions for the thermal atomic layer deposition of Ru on itself. The slab was cut from the crystal at rev-vdW-DF2's lattice (a = 2.711, c = 4.276 Å), and is 6.4 Å thick, with its lowest 50% of atoms held. In rev-vdW-DF2's tests of this slab with Cl, CO and an adatom, a finer k-mesh than the energies' moved an energy of adsorption by up to 0.01 eV (0.5%), a wider cell (where the site was the same) by 0.01 eV (0.6%), and more held layers by 0.07 eV (3.3%), where the percentages are of those energies' mean size.", "method": "Plane-wave PAW DFT in our DFT code. rev-vdW-DF2 made the structures and vibrations, from starts that learned potentials proposed, and r²SCAN+rVV10, optB88-vdW and RPBE are single points on those structures. optB88-vdW is close kin to rev-vdW-DF2, so their agreement shows little, and RPBE has no dispersion, so it binds large fragments too weakly. A star marks what is adsorbed. Each fragment is alone in its cell on a clean face, where a film that grows is crowded and rough. Energies are electronic, with no zero-point energy unless they say so. The slab is Ru64, with its lowest 32 atoms held, in a cell of 1.02 nm² by 22.5 Å, with a dipole correction. Its k-mesh is 2×2 shifted for structures and 3×3 shifted for energies, which are extrapolated from a Gaussian smearing of 0.2 eV. Each energy had a search for lower electronic states. rev-vdW-DF2's also tested for a magnet, and the other methods have spin only where it found one. Wavenumbers are with the slab held still, so by the reduced mass the stretch of a bond to one of its atoms is too low, by up to about half where that atom is much the lighter. Reactants and products are each at their lowest found, and apart, from runs that aren't among those timed here. Atoms count as bonded within 1.22 times the sum of their covalent radii plus 0.1 Å, and hollows of different stacking aren't told apart.", "search": "The learned potential PET-MAD began 18 scans and 40 guesses with the bonds half made, and refined the lowest, which it also tried at 24 other places. Another learned potential climbed from 32 copies of the lowest tops. DFT tried 2 of the lowest paths, and a lower one may exist. Moves between sites and conformers are taken to be faster than the step. One calculator jumped between all these structures, which is the likely cause of any warning on its trajectory's energy.", "known_errors": ["Against 15 barriers of small molecules on Ru, Rh, Ir and NiAl, derived from measurements (three are those of functionals that match molecular beams, one of them RPBE), the mean absolute error was 0.41 eV (46% of the mean size) in rev-vdW-DF2, 0.50 (55%) in r²SCAN+rVV10, 0.35 (39%) in optB88-vdW and 0.16 (18%) in RPBE. On average rev-vdW-DF2 put the 7 from the gas 0.56 eV (77%) too low, the 5 splittings on the surface 0.29 eV (31%) too low and the 3 recombinations 0.28 eV (22%) too high. In rev-vdW-DF2, 29 differences between them of over 0.2 eV (0.87 on average) were 58% off, and 86% had the right sign. So rev-vdW-DF2 missed our pass mark (0.2 eV and 25%, with differences under 50% off and 85% right in sign). RPBE met it. Trends between faces are barely tested. No measured case had a halogen, a precursor or a large ligand, or was on Mo or a silicide.", "A random 162 steps were searched again on PET-MAD alone, about three times as hard and from another seed. In rev-vdW-DF2 its top was over 0.1 eV lower (about 14% of a typical barrier) in 24, and that much higher in 11. Only 10 of the lower ones were converged saddles that lead to the products, and those were at most 0.5 eV lower.", "As a test of the program alone, VASP made r²SCAN+rVV10 single points on the same structures for 1099 steps of smaller fragments without spin. Its barriers differed from our DFT code's by a mean 0.004 eV (0.6% of their mean size), and by at most 0.03."], "outcome": "The top is a saddle that was converged on DFT's forces, with a negative curvature along its mode. DFT relaxations from its two sides gave the structures before and after it. Those could stop at 0.05 eV/Å, so either may be a shelf and no true minimum.", "top_above_the_reactants_eV": {"rev-vdW-DF2": 0.07, "r²SCAN+rVV10": 0.06, "optB88-vdW": 0.08, "RPBE": 0.07, "range": "0.02 eV, of values near zero (0.02 eV without RPBE)"}, "reaction_energy_eV": {"rev-vdW-DF2": -0.59, "r²SCAN+rVV10": -0.65, "optB88-vdW": -0.57, "RPBE": -0.55, "range": "0.10 eV, 17% of their mean size (0.08 eV without RPBE)", "signs": "agree"}, "rates": {"about": "By transition-state theory, at kT/h over the highest in free energy of the top and the two sides, with no tunnelling, diffusion or count of equivalent paths. Where two fragments meet, a constant is per site, and is to be multiplied by both coverages. The adsorbate's atoms vibrate harmonically on a rigid slab, with imaginary modes and those under 50 cm⁻¹ raised to that, which understates the entropy of what is loosely bound.", "°C": [200, 300, 400], "forward": {"rev-vdW-DF2_zero_point_change_to_the_top_eV": -0.07, "rev-vdW-DF2_prefactor_over_the_top_at_300_°C_per_s": "8.0e+12", "log10_rate_constant_per_s": {"rev-vdW-DF2": [12.9, 12.9, 13.0], "r²SCAN+rVV10": [12.9, 13.0, 13.0], "optB88-vdW": [12.7, 12.8, 12.8], "RPBE": [12.8, 12.9, 12.9], "range": [0.2, 0.2, 0.2], "range_without_RPBE": [0.2, 0.2, 0.2]}}, "backward": {"rev-vdW-DF2_zero_point_change_to_the_top_eV": 0.0, "rev-vdW-DF2_prefactor_over_the_top_at_300_°C_per_s": "1.2e+13", "log10_rate_constant_per_s": {"rev-vdW-DF2": [6.1, 7.4, 8.2], "r²SCAN+rVV10": [5.5, 6.9, 7.8], "optB88-vdW": [6.1, 7.4, 8.2], "RPBE": [6.5, 7.7, 8.5], "range": [1.0, 0.8, 0.7], "range_without_RPBE": [0.6, 0.5, 0.4]}}}, "in_rev-vdW-DF2": {"apart": {"CH2*": "C to 3 Ru; H to 1 Ru", "CH*": "C to 3 Ru", "H*": "H to 3 Ru"}, "along_the_path": {"before": {"eV_against_the_top_on_the_structures_mesh": -0.07, "parting_C1–H3_Å": 1.22, "bonded": "C to 3 Ru; H to 1 Ru"}, "top": {"eV_against_the_top_on_the_structures_mesh": 0.0, "parting_C1–H3_Å": 1.5, "bonded": "C to 3 Ru; H to 1 Ru"}, "after": {"eV_against_the_top_on_the_structures_mesh": -0.62, "parting_C1–H3_Å": 3.19, "bonded": "C to 3 Ru; H to 3 Ru"}}, "at_the_top": {"bonds_to_the_slab_Å": {"C1–Ru(s)": [2.04, 2.05, 2.06], "H3–Ru(s)": [1.67]}, "own_bonds_Å": {"C1–H2": 1.1}, "bader_charge_e": -0.48, "bader_charges_e": {"C1": -0.53, "H2": 0.09, "H3": -0.04}, "work_function_eV": {"clean": 5.3, "with_it": 5.09}, "d_band_centre_of_the_bonded_atoms_when_clean_eV": -1.46, "largest_move_of_a_slab_atom_Å": 0.11, "wavenumbers_cm-1": "726i 372 395 423 556 630 979 1872 2969", "structure_Å": "C1 0.00 0.00 1.32; H2 0.00 -0.28 2.38; H3 -0.01 1.45 1.71; Ru(s) 0.00 1.63 0.05; Ru(s) 1.42 -0.78 0.08; Ru(s) -1.43 -0.79 0.08"}}, "run_times": ["a search for a fragment's poses with the learned potential PET-MAD (67 atoms): 78 s on 16 vCPUs (AMD EPYC).", "a search for a step's saddles with the learned potential PET-MAD (67 atoms): 165 s on 16 vCPUs (AMD EPYC).", "rev-vdW-DF2 search for a saddle and its ends in our DFT code, with the learned potential PET-MAD choosing the steps (67 atoms): 379 s on 16 vCPUs (AMD EPYC).", "rev-vdW-DF2 relaxation of a slab in our DFT code (64 atoms): 29 s on 16 vCPUs (AMD EPYC).", "rev-vdW-DF2 single point on a slab in our DFT code, with a search for lower electronic states, 3 runs (64 to 67 atoms): 16 to 310 s each on 16 vCPUs (AMD EPYC).", "r²SCAN+rVV10 single point on a slab in our DFT code, with a search for lower electronic states, 2 runs (64 to 67 atoms): 126 to 130 s each on 16 vCPUs (AMD EPYC).", "optB88-vdW single point on a slab in our DFT code, with a search for lower electronic states, 2 runs (64 to 67 atoms): 32 to 38 s each on 16 vCPUs (AMD EPYC).", "RPBE single point on a slab in our DFT code, with a search for lower electronic states, 2 runs (64 to 67 atoms): 24 to 31 s each on 16 vCPUs (AMD EPYC).", "searches for saddles and their ends with a learned potential, and not DFT (67 atoms): 27 s on one shared H100.", "rev-vdW-DF2 force constants of an adsorbate by finite differences in our DFT code (67 atoms): 178 s on 16 vCPUs (AMD EPYC)."]}